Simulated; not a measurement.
{"formula": "Ni2Mn3Cr(PO4)6", "space_group": "P1", "property": "Bader charges", "method": {"name": "r²SCAN+U (U = 2.4 eV on Ni, 1.7 eV on Mn and 1 eV on Cr), with Bader's analysis of the density", "program": "our DFT code", "known_error": "In our tests on over 100 crystals, our DFT code's and VASP's mean charges of an element differed by 0.01 e in the median, and by about 0.3 e at most, in perchlorates, where our DFT code's match a calculation with all the electrons."}, "notes": ["Sites are numbered by element in the order of the structure's list, and are given only where an element's atoms differ by 0.05 e or more.", "A Bader charge is not an oxidation state: in a salt it's usually smaller, and in an alloy it also counts how the atoms share the space.", "Our own script averages the atoms' charges, and gives any maximum of the density on a bond between two like atoms of a non-metal or metalloid to those atoms.", "The remaining notes are on the crystal's structure and ground state.", "In our tests on oxides, the gap in r²SCAN with a U missed measured ones by 0.5 eV on average, and was about as often too wide as too narrow.", "r²SCAN+U can choose the wrong magnetic order, or give one to a crystal that really has none.", "With a U, an order of the d orbitals can distort a crystal far more than it really does."], "caution": "The crystal's structure or ground state is in some doubt; see the notes after the results.", "structure": {"cell": {"a": 8.271, "b": 8.301, "c": 8.386, "alpha": 60.45, "beta": 61.02, "gamma": 61.19}, "sites": [["Ni", "1a", 0, 0, 0], ["Ni", "1a", 0.4994, 0.4993, 0.5037], ["Mn", "1a", 0.1351, 0.1425, 0.1471], ["Mn", "1a", 0.6396, 0.6427, 0.6433], ["Mn", "1a", 0.856, 0.8583, 0.8624], ["Cr", "1a", 0.3587, 0.3599, 0.3629], ["P", "1a", 0.0389, 0.751, 0.4663], ["P", "1a", 0.2481, 0.5422, 0.9614], ["P", "1a", 0.4592, 0.0369, 0.7501], ["P", "1a", 0.5413, 0.9569, 0.2513], ["P", "1a", 0.7475, 0.4609, 0.0409], ["P", "1a", 0.9505, 0.2511, 0.5499], ["O", "1a", 0.0472, 0.9178, 0.2666], ["O", "1a", 0.0815, 0.7437, 0.9423], ["O", "1a", 0.1134, 0.3098, 0.5149], ["O", "1a", 0.1919, 0.3776, 0.9928], ["O", "1a", 0.2399, 0.5915, 0.4498], ["O", "1a", 0.2607, 0.0417, 0.9069], ["O", "1a", 0.3066, 0.5115, 0.1202], ["O", "1a", 0.3808, 0.9831, 0.1949], ["O", "1a", 0.4087, 0.5673, 0.7575], ["O", "1a", 0.4494, 0.2399, 0.5902], ["O", "1a", 0.51, 0.119, 0.3062], ["O", "1a", 0.5099, 0.8839, 0.6683], ["O", "1a", 0.5642, 0.7521, 0.4167], ["O", "1a", 0.5887, 0.4483, 0.2407], ["O", "1a", 0.6166, 0.9924, 0.8259], ["O", "1a", 0.6724, 0.5096, 0.8835], ["O", "1a", 0.7443, 0.9362, 0.0869], ["O", "1a", 0.7462, 0.4137, 0.5771], ["O", "1a", 0.8237, 0.6167, 0.9995], ["O", "1a", 0.8817, 0.6779, 0.5049], ["O", "1a", 0.909, 0.2613, 0.0488], ["O", "1a", 0.9348, 0.0833, 0.7523], ["O", "1a", 0.9699, 0.1958, 0.3953], ["O", "1a", 0.997, 0.8183, 0.6256]], "relaxed_in": "r²SCAN+U (U = 2.4 eV on Ni, 1.7 eV on Mn and 1 eV on Cr)", "starting_structure": "a calculated one from the Materials Project"}, "values": {"mean_charges_e": {"Ni": 1.46, "Mn": 2.09, "Cr": 2.02, "P": 3.9, "O": -1.44}, "charges_of_unlike_sites_e": {"Mn1": 1.99, "Mn2": 2.14, "Mn3": 2.14, "O1": -1.43, "O2": -1.4, "O3": -1.49, "O4": -1.46, "O5": -1.47, "O6": -1.5, "O7": -1.49, "O8": -1.48, "O9": -1.4, "O10": -1.47, "O11": -1.49, "O12": -1.41, "O13": -1.4, "O14": -1.47, "O15": -1.41, "O16": -1.42, "O17": -1.4, "O18": -1.39, "O19": -1.42, "O20": -1.42, "O21": -1.46, "O22": -1.39, "O23": -1.51, "O24": -1.43}, "mean_basin_volumes_Å3": {"Ni": 10.2, "Mn": 6.9, "Cr": 7.5, "P": 2.8, "O": 14.5}}, "ground_state": {"method": "r²SCAN+U", "program": "our DFT code", "energy_above_hull_meV_per_atom": 30, "magnetic_order": "ferrimagnetic"}, "notes_on_the_results": {"notes": ["The remaining notes are on the crystal's structure and ground state.", "The crystal's relaxation began in space group R3 with 36 atoms in the primitive cell, and didn't keep that symmetry."]}, "run_times": {"this_property": ["Our DFT code, r²SCAN+U single point with Bader charges (36 atoms, 120 k-points, spin-polarised): 4.3 min on 16 vCPUs (AMD EPYC)."]}}